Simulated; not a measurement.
{"formula": "Ni6GaGe", "space_group": "P4/mmm", "property": "magnetic ground state among collinear orders", "method": {"name": "r²SCAN", "program": "dft", "known_error": "On metals of V to Ni other than oxides and halides in our tests, it told rightly whether a magnet has a net moment or is an antiferromagnet in 82 of 96, made strong magnets' net moments 14% too large on average, and gave moments to 13 of 22 that have no magnetic order. Its competing phases and elements may have used any of our builds. Put on one zero, their energies agreed within 0.13 meV per atom in nine of ten, but about one magnetic run in fifty ended in another state."}, "notes": ["The moments are spins alone, and a site's is that within a sphere whose radius is about 0.4 of its atom's shortest bond.", "A label such as Ni1 counts that element's sites, in the structure's order.", "Moments that are too large can reverse the polarisation's sign, as they do in iron.", "In our tests r²SCAN made most magnetic metals' net moments too large, a few by over half. A weak moment can be several times too large, and even a large one may not be real."], "caution": "Some of these results are doubtful; see the notes after them.", "structure": {"cell": {"a": 3.536, "c": 7.073}, "sites": [["Ni", "1a", 0, 0, 0], ["Ni", "1b", 0, 0, 0.5], ["Ni", "4i", 0, 0.5, 0.2512], ["Ga", "1c", 0.5, 0.5, 0], ["Ge", "1d", 0.5, 0.5, 0.5]], "relaxed_in": "r²SCAN", "starting_structure": "a calculated one from the Materials Project"}, "values": {"magnetic_order": "ferromagnetic", "kind_of_order_is_decided_in_this_method": true, "net_moment_μB_per_formula_unit": 1.33, "magnetisation_T": 0.18, "site_moments_μB": {"Ni1": 0.33, "Ni2": 0.21, "Ni3": 0.27}, "spin_polarisation_at_fermi_level_percent": -75, "list_of_orders": [{"order": "parallel spins", "energy_meV_per_magnetic_atom": 0}, {"order": "no moments", "energy_meV_per_magnetic_atom": 14.3}]}, "ground_state": {"method": "r²SCAN", "program": "dft", "energy_above_hull_meV_per_atom": 0}, "notes_on_the_results": {"notes": ["By their coarse meshes of k-points, the list's energies can be several meV off.", "The polarisation is averaged over about 0.1 eV, and is negative since it favours the minority spin.", "DFT often gives a metal weak moments that the real one lacks, so this one's may not be real.", "This is the lowest state found from seven collinear starts. The list's distances and energies, per Ni, are from rougher runs with fewer k-points, on the structure relaxed from parallel spins. With the full k-points, and relaxed only where that promised a gain, the best other state lies 14.0 meV per Ni higher."]}}